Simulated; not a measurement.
{"formula": "AlP", "space_group": "F-43m", "property": "point defect", "of": {"defect": "interstitial P"}, "method": {"name": "HSE06 supercell at one k-point, with the atoms relaxed from where r²SCAN left them after a search in PBEsol, and corrected for its size, with r²SCAN's changes of energy in a larger supercell of 128 atoms", "program": "VASP 6.6.1, with our DFT code for the band gap and the permittivities, and pydefect 0.10.1 for the correction", "known_error": "This sort of defect wasn't checked systematically, but donors' levels deeper than 0.1 eV were 0.3 eV from measured ones on average, and anion vacancies' 0.5 eV; those tests had no larger supercell and no relaxation in the hybrid."}, "notes": ["VASP then relaxed the perfect cell and eight of the defect's structures in HSE06, on the same lattice. The perfect cell's atoms hardly moved. The valence-band top is the perfect cell's highest level, moved by r²SCAN's step from its k-point to the true top, and the gap of 2.3 eV is HSE06's by our DFT code.", "Each charge's spin was chosen in PBEsol, at a k-point that splits degenerate levels, so a higher one may be the true one. Only the nearest neighbours are listed, so longer bonds may be left out.", "The remaining notes are on the crystal's structure and ground state.", "The gap in r²SCAN is typically 20 to 30% too narrow, by our tests."], "caution": "Some of these results are doubtful; see the notes after them.", "structure": {"cell": {"a": 5.479}, "sites": [["Al", "4a", 0, 0, 0], ["P", "4c", 0.25, 0.25, 0.25]], "relaxed_in": "r²SCAN", "starting_structure": "a measured one from the Crystallography Open Database"}, "values": {"host_band_gap_eV": 2.29, "stable_charges": [3, 1, 0, -1], "transition_levels": [{"charges": "+3/+1", "above_valence_band_eV": 0.07, "below_conduction_band_eV": 2.22}, {"charges": "+1/0", "above_valence_band_eV": 1.39, "below_conduction_band_eV": 0.9}, {"charges": "0/-1", "above_valence_band_eV": 1.42, "below_conduction_band_eV": 0.87}], "capture_of_a_carrier": {"charge_before": 0, "captures": "hole", "zero_phonon_line_eV": 1.39, "relaxation_energy_eV": 0.86, "mean_phonon_energy_meV": 23, "huang_rhys_factor": 38.1, "classical_barrier_to_nonradiative_capture_eV": 0.08, "emission_peak_if_radiative_eV": 0.53, "emission_width_at_300_K_eV": 0.51}}, "ground_state": {"method": "r²SCAN", "program": "our DFT code", "energy_above_hull_meV_per_atom": 0, "magnetic_order": "none"}, "notes_on_the_results": {"notes": ["Charges from +3 to −3 were calculated, in a supercell of 54 atoms whose images lie 11.6 Å apart. There, at one mean-value k-point, away from Γ, VASP relaxed 27 defect structures with PBEsol, and then, with r²SCAN, the best at each charge that the defect held. A relaxation stops, often at its first step in the second functional, once it is predicted to gain under 4 meV more in the first or 8 meV in the second, and that gain is counted. One that runs out of steps may have up to 50 meV left. The size correction (after Kumagai and Oba) uses a static permittivity of 9.5.", "With r²SCAN, VASP also relaxed the states that are stable or nearly so in a larger supercell, of 128 atoms whose images lie 15.5 Å apart, and corrected them likewise. That changed their energies by −0.02 eV at +3, +0.07 eV at +2, −0.05 eV at +1, +0.08 eV at 0 and −0.01 eV at −1. HSE06 wasn't run in that cell, and its energies at those charges are given the same changes. A still larger cell might move a level by up to as much again, either way.", "As the Fermi level rises through the gap, the defect's charge goes from +3 to +1, then 0, then −1. (+3/+1) lies 0.07 eV above the valence-band top and 2.22 eV below the conduction-band bottom. It takes more than one electron at once (negative U), and there the charge +2 lies 0.20 eV higher. (+1/0) lies 1.39 eV above the valence-band top and 0.90 eV below the conduction-band bottom. (0/−1) lies 1.42 eV above the valence-band top and 0.87 eV below the conduction-band bottom.", "Counting from the valence-band top, the study from r²SCAN's energies, in the same gap, has (+3/+1) at 0.10 eV; (+1/0) at 1.31 eV; (0/−1) at 1.45 eV.", "At a charge of −1, it has 3 Al at 2.21 to 2.41 Å and 1 P at 2.22 Å, and one P atom has moved 1.2 Å away from it. At a charge of 0, with one unpaired electron and 67% of the atoms' spin on two P, it has 1 P at 2.13 Å and 3 Al at 2.26 to 2.50 Å, and one P atom has moved 1.1 Å away from it. At a charge of +1, it has 2 P at 2.17 to 2.30 Å and 1 Al at 2.22 Å, and one Al atom has moved 0.9 Å away from it. At a charge of +3, it has 4 P at 2.29 to 2.35 Å.", "The defect's own relaxation in HSE06 gained 0.01 eV at +3, 0.00 eV at +2, 0.01 eV at +1, 0.01 eV at 0, 0.01 eV at −1, 0.01 eV at −2 and 0.01 eV at −3.", "At a charge of 0 the defect can capture a hole from the valence-band top, which frees 1.39 eV. The atoms then move, by 10.7 amu^½ Å in mass-weighted distance, and give 0.86 eV to phonons, so the emission peaks at 0.53 eV. Of that relaxation, 0.06 eV is the correction for the cell's size, mostly for the ions' polarisation beyond it. The motion and its forces are only those within the cell. By the forces that set off that motion, the phonons' mean energy is 23 meV, and so the Huang–Rhys factor is 38. That makes the band 0.33 eV wide at half its height in the cold, and 0.51 eV at 300 K. The two states' parabolas cross 0.08 eV up, which is the classical barrier to capture without light. Any error in HSE06's gap passes into these energies. Stiff modes rule the phonons' mean energy, so the Huang–Rhys factor is a lower bound. In our one test, HSE06 put the emission of C in GaN 0.6 eV too low.", "That near the valence-band top, and at so high a charge, (+3/+1) may not lie in the gap at all, given the error of the correction for the cell's size.", "The charge 0 is stable by only 0.02 eV, which is within this method's error, so it may not be stable at all."]}, "run_times": {"this_property": ["Our DFT code, r²SCAN single point (2 atoms, 6×6×6 k-mesh): 3 s on 4 vCPUs (Intel Xeon).", "Our DFT code, HSE06 single point with band energies (2 atoms, 6×6×6 k-mesh, bands at 2 k-points): 7 s on 16 vCPUs (Intel Xeon).", "Our DFT code, r²SCAN single point with band energies (2 atoms, 432 k-points, bands at 4 k-points): 3 s on 4 vCPUs (Intel Xeon).", "Our DFT code, r²SCAN DFPT Γ-point phonons, permittivity and Born charges with their ground state (2 atoms, 6×6×6 k-mesh, 6×6×6 k-mesh for the density and further k-points of its own for the field's response): 7 s on 4 vCPUs (Intel Xeon).", "pydefect, finite-size charge corrections, 49 runs: 2 to 3 s each on 4 vCPUs, summing to 1.8 min.", "Its runs, timed or not, include those on the perfect crystal, and the semilocal search for the defect's structures."]}}